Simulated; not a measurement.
{"series": "Selective deposition: a molecule's loss from a layer of each inhibitor on bare NiSi(010), in the setting Pnma, whose b is the shortest axis, by heat", "what_changes": "the inhibitor", "about": "These values are gathered from the members' own records, and the series may have further members that aren't given here. A pair of members is compared in the methods that have both. The methods disagree on it if two put it in opposite orders, each by more than any stated margin, and it's otherwise too close to tell if one is within that margin. Signs are counted likewise. A percentage is null where the mean size is within the margin. Agreement between methods doesn't show that they're right.", "quantities": [{"quantity": "the energy of the fastest reaction's top, from the reactants, in eV", "methods_and_checks": ["Each member is the first loss from one small, full layer, of a molecule from its better-held half (or of the nearest pairs, for a disulfide). A molecule's going back as it came is left out of the losses by heat. Which sorts were searched depends on what lies near those molecules, such as a proton of the face's, so a difference between members may be their packings' doing. A lower path, or another reaction altogether, may exist. Plane-wave PAW DFT on slabs in the DFT code. Learned potentials proposed the structures, r²SCAN+rVV10 converged them, and any other method is a single point on those. Energies have no zero-point terms. The fastest of the searched reactions is taken for each member, by transition-state theory at 250 °C and 10 Pa, so its sort can change along the series. No rate can exceed the gas's collisions with a site. A star marks what is bound to the surface, and an amorphous face is one small patch, whose sites may not be typical. A product can fall back until its by-product leaves, or until a further step uses it up, which is assumed to take a second. An H atom that splits off an arriving molecule on a metal is assumed not to return. This method's transition states missed our check against measurements: r²SCAN+rVV10 put 18 of 19, mostly of small molecules on silicon and metals, lower against the gas than experiments do, and was off by 0.38 eV on average (76% of their mean size, or 3.7 decades in a rate at 250 °C), and rev-vdW-DF2 by 0.30 eV (59%). A second check judged r²SCAN+rVV10's mean errors by pass marks that we fixed beforehand. Its measurements are mostly of small molecules, and its desorptions mostly of weakly bound ones, near 200 K. The 55 free-energy barriers to desorption from metals were 22% off, mostly too high, which passes, but is no better than guessing one value for all (rev-vdW-DF2 was 30% off, mostly too low, and misses). Without Au and Ag r²SCAN+rVV10's error is 32%, which would miss. The 31 on bare oxides and graphite were 18% off, which passes (rev-vdW-DF2 was 29% off, and misses). The 20 prefactors of desorption were 1.5 decades off, mostly too high, which only just passes, but is no better than guessing one value for all. The 16 free-energy barriers to a first reaction on metals were 26% off, mostly too low, which misses (rev-vdW-DF2 was 26% off, mostly too low, and misses). The 14 free-energy barriers to a layer's decomposition on metals were 51% off, mostly too high, which misses, and is no better than guessing one value for all (rev-vdW-DF2 was 50% off, and misses). The worst was four times too high, in a perfect layer that left its fragments no free site, and 3 more layers gave no value. The 10 chances that a precursor reacts at a collision were 4.2 decades off, too high in 8, which misses, and is no better than guessing one value for all (rev-vdW-DF2 was 4.0 decades off, too high in 8, and misses). About half of those references are our estimates from the dose that saturates a face, whereas the calculation is for its best site. The 12 chances that H₂ or CH₄ reacts at a collision with a metal were 1.6 decades off, too high in 12, which passes (rev-vdW-DF2 was 1.0 decades off, too high in 10, and passes). The 43 full layers' densities were 27% off, which misses. On metals the outcome was right for 42 of 43 molecules that react on heating, and 18 of 27 that leave whole, which misses. Another 5 of its slowest cases hadn't ended. No rate was checked for a precursor of Mo, Ru or Hf, on a native oxide, or for any precursor on a layer. These are calculated steps on ideal slabs, and no forecast of whether or where a film grows, even where the methods agree. A rule that we built on such steps called 22 of 50 published cases of selective deposition rightly (44%), where always saying “no selectivity” gets 25."], "members": [{"member": "BuSH [butanethiol]", "note": "C₄H₉S* → C₄H₉* + S*. Another proposed path, which might be lower, came to nothing in DFT. This scission counts as the fastest, as its top is crossed far more often than any other loss is completed. The layer is crowded, in that its weakest molecule gains 1.0 eV less than a lone one in r²SCAN+rVV10. Any one molecule's loss can relieve that, so a fast loss may only thin the layer. In C₄H₉S* → C₄H₉* + S* nothing was followed to the gas. Its products were reached by no joined path, and may still lie far above their lowest places. So the molecule may decompose nearly as fast as it crosses that top.", "r²SCAN+rVV10": 0.52, "rev-vdW-DF2": 0.52, "optB88-vdW": 0.45}, {"member": "SiMe₃(NMe₂) [(dimethylamino)trimethylsilane]", "note": "C₅H₁₄NSi* → CH₂* + C₄H₁₂NSi*. In C₅H₁₄NSi* → CH₂* + C₄H₁₂NSi* nothing was followed to the gas. Its products lie where the path ended, which may be far above their lowest places. So the molecule may decompose nearly as fast as it crosses that top. Only the scission of one of each molecule's Si–C bonds was searched. Its other bonds may part far sooner.", "r²SCAN+rVV10": 2.07, "rev-vdW-DF2": 1.86, "optB88-vdW": 1.87}], "agreement": {"margin": 0.03, "all methods": {"on_each_member's_sign": {"agree": 2, "disagree": 0}, "on_each_pair's_order": {"agree": 1, "disagree": 0}}, "rev-vdW-DF2 against r²SCAN+rVV10": {"on_each_member's_sign": {"agree": 2, "disagree": 0}, "on_each_pair's_order": {"agree": 1, "disagree": 0}, "mean_difference": -0.105, "mean_absolute_difference_as_percent_of_the_mean_size": 8.1, "mean_absolute_difference_in_changes_between_members_as_percent_of_their_mean_size": 13.5}, "optB88-vdW against r²SCAN+rVV10": {"on_each_member's_sign": {"agree": 2, "disagree": 0}, "on_each_pair's_order": {"agree": 1, "disagree": 0}, "mean_difference": -0.135, "mean_absolute_difference_as_percent_of_the_mean_size": 10.4, "mean_absolute_difference_in_changes_between_members_as_percent_of_their_mean_size": 8.4}}}]}